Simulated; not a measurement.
{"formula": "Mg2NiWO6", "space_group": "R3", "property": "altermagnetism and spin splitting", "method": {"name": "r²SCAN+U (U = 2.4 eV on Ni and 3 eV on W)", "program": "dft", "known_error": "Its classing of a given order agreed with a second analysis for all 137 antiferromagnets in our tests, so it is as sure as the calculated order and structure."}, "notes": ["The values leave out spin–orbit coupling.", "The remaining notes are on the crystal's structure and ground state.", "In our tests on oxides of divalent Mn or Ni, the gap in r²SCAN with a U was mostly too narrow, by up to 1.8 eV.", "With spin–orbit coupling a gap in r²SCAN+U is usually too narrow, so it needn't be nearer the real one than the gap without.", "r²SCAN+U can choose the wrong magnetic order, or give one to a crystal that really has none."], "structure": {"cell": {"a": 5.115, "c": 13.802}, "sites": [["Mg", "3a", 0, 0, 0], ["Mg", "3a", 0, 0, 0.5016], ["Ni", "3a", 0, 0, 0.2099], ["W", "3a", 0, 0, 0.7054], ["O", "9b", 0.0322, 0.3341, 0.7731], ["O", "9b", 0.0453, 0.6769, 0.2793]], "relaxed_in": "r²SCAN+U (U = 2.4 eV on Ni and 3 eV on W)", "starting_structure": "a calculated one from the Alexandria database"}, "values": {"is_altermagnet": false, "largest_spin_moment_within_a_sphere_μB": 1.69}, "ground_state": {"method": "r²SCAN+U", "program": "dft", "energy_above_hull_meV_per_atom": 51, "magnetic_order": "antiferromagnetic"}, "notes_on_the_results": {"notes": ["In the calculated order, spins are parallel out to 5.12 Å, and opposed in all of the Ni–Ni pairs at 5.47 Å and in all at 7.49 Å. The real crystal's pattern can be another.", "It isn't an altermagnet, since a translation takes one spin's atoms to the other's, which makes the two spins' bands the same at every k-point. None of the orders that were searched is one."]}}